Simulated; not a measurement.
{"formula": "MnFe", "space_group": "Pmmn", "property": "altermagnetism and spin splitting", "method": {"name": "r²SCAN", "program": "dft", "known_error": "Its classing of a given order agreed with a second analysis for all 137 antiferromagnets in our tests, so it is as sure as the calculated order and structure."}, "notes": ["These values belong to the calculated collinear order, which may well not be the real one, and another order would have others.", "In the calculated order, spins are opposed in all of the Mn–Mn pairs at 2.50 Å and in all of the Fe–Mn pairs at 2.54 Å. The real crystal's pattern can be another.", "The remaining notes are on the crystal's structure and ground state.", "r²SCAN puts the magnetic metals Cr, Fe and Co too low in energy beside many of their compounds, so one that has been made can seem unstable, most of all where that element is among its competing phases.", "r²SCAN can give a metal moments that are too large, or that the real one lacks, and can choose the wrong order.", "r²SCAN's large moments on Mn made several metals' volumes over 5% too large in our tests."], "caution": "The crystal's structure or ground state is in some doubt; see the notes after the results.", "values": {"is_altermagnet": false, "largest_spin_moment_within_a_sphere_μB": 3.31}, "structure": {"origin_choice": 2, "cell": {"a": 3.023, "b": 3.972, "c": 4.189}, "sites": [["Mn", "2a", 0.25, 0.25, 0.0199], ["Fe", "2b", 0.25, 0.75, 0.4942]], "relaxed_in": "r²SCAN", "starting_structure": "a calculated one from the Open Quantum Materials Database"}, "ground_state": {"method": "r²SCAN", "program": "dft", "energy_above_hull_meV_per_atom": 48, "magnetic_order": "antiferromagnetic"}, "notes_on_the_results": {"notes": ["It isn't an altermagnet, since a translation takes one spin's atoms to the other's, which makes the two spins' bands the same at every k-point. None of the orders that were searched is one.", "The remaining notes are on the crystal's structure and ground state.", "The crystal's relaxation began in space group P-6m2 with 2 atoms in the primitive cell, and didn't keep that symmetry.", "Against the structure on which the magnetic orders were first compared, the lowest one's relaxation strains the crystal by up to 15.7% and shifts atoms by up to 0.40 Å."]}}